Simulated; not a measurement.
{"material": "amorphous Tb₀.₈Si₀.₂O₀.₉₇N₀.₄₂ on monolayer MoS₂", "family": "amorphous insulators on monolayer channels", "design": {"channel": "MoS2", "host": "Tb", "guest": "Si", "share": 0.2, "nitrogen": 0.3}, "what": "one periodic stack of amorphous Tb₀.₈Si₀.₂O₀.₉₇N₀.₄₂ and monolayer MoS₂, with two interfaces", "formula": "Mo12Tb40H8N22O51S24Si10", "method": "A stack is periodic, with one perfect trigonal prismatic sheet of 12 formula units between the two faces of a film of the insulator. The film was melted and quenched alone by the learned potential PET-MAD, with every mass set to 25 u, and four hydrogens on each face, which extra anions balance (two H₂O in an oxide). Restraints kept it within 21 Å, the anions apart, and each hydrogen on an anion near its face. That potential, with D3's dispersion, laid the sheet on the film and set the stack's height. Then r²SCAN+rVV10 relaxed its atoms for up to about eight steps at Γ, and r²SCAN at one other k-point lined up the sheet and the film's middle by the potentials at their atoms. The insulator's edges are medians over 6 cells of the glass alone, which PET-MAD quenched and r²SCAN relaxed. They are from PBE0 with 1/ε∞ of exact exchange, in one snapshot of PET-MAD's zero-point and 300 K vibrations. The sheet is cut from the 2H crystal, as r²SCAN+rVV10 relaxes that. Its edges are the free sheet's in HSE06, each moved as spin–orbit coupling moves r²SCAN's. The code is our DFT code, but for the crystal, the spin–orbit shifts and the glass's ε∞, which are VASP's.", "check_against_measurements": {"summary": "This method failed its check, against 20 barriers for holes by photoemission on MoS₂ and WS₂ of one or more layers. A change of insulator was 1.31 eV off (root mean square), where 0.5 was allowed and predicting no change gives 1.28. The values were 1.0 eV off, and the worst, one each of TiO₂ and ZnO, 2.5 eV. Three changes of channel on silica were 0.95 eV off, against 0.57. Six conduction edges by internal photoemission were from 0.4 eV too low to 1.4 eV too high. These figures are from before hydrogen was tethered to the anions in the melt. The channel's gap, which the barrier for electrons subtracts, is unchecked, as are the density, the permittivity and the bonds.", "properties": {}}, "known_limit": "Where our DFT code holds a lanthanide's 4f shell in the core, it uses pslibrary's PAW files with an added f projector. That projector was set by agreement with VASP, so a repeat in VASP isn't wholly independent.", "caveats": ["The barriers rest on the dipoles of the film's faces, which the potential and the assumed amount of hydrogen set, and the standard errors leave that out. The potential feels no long-range field, and nothing keeps a film unpolarised. So a stack's barriers are for the film's middle, between faces whose own can differ by 2 eV. An insulator that is grown on a sheet may meet it quite differently, and its screening of the sheet's gap isn't included.", "A stack has a gap if r²SCAN gives it over 0.3 eV at its one k-point. The others are averaged in, and the mean is unsound if they are the majority.", "The learned potential treated Tb as Y. DFT has Tb with its 4f shell in the core, so the edges leave out any 4f levels.", "By our own rule, a cell is partly crystallised if its cations' strongest Bragg peak is over half a perfect crystal's. Glassy ones have 0.15 to 0.4 of it, and some lie between.", "The hybrid's gaps of these glasses can miss those of real films by about 2 eV either way. Silica's is 9.9 eV against a measured 8.9 (Afanas'ev and Stesmans, 2000).", "The quick quench leaves defects in some films, such as molecules of water, or silicon with under four anions."], "this_stack": {"electron_barrier_ev": null, "hole_barrier_ev": null, "r2scan_gap_at_one_k_point_ev": 0.103}, "mean_of_all_stacks": {"electron_barrier_ev": null, "hole_barrier_ev": null, "percent_with_a_gap": 25.0}, "partly_crystallised": false, "strongest_bragg_peak_of_the_cations": 0.3, "closest_pair_across_without_hydrogen": {"atoms": "S–O", "angstrom": 2.76}, "hydrogens_on_no_anion": 0, "oxygens_with_two_or_more_hydrogens": 0, "silicons_with_under_four_anions": 0, "quench_ps": 14.1, "structure_from_learned_potential": {"lattice_angstrom": [[11.0, 0.0, 0.0], [-5.5, 9.526, 0.0], [0.0, 0.0, 24.83]], "sites_fractional": [["Mo", 0.1683, 0.6823, 0.0629], ["S", 0.8331, 0.3423, 0.0009], ["S", 0.8349, 0.3451, 0.1251], ["Mo", 0.335, 0.0131, 0.0638], ["S", 0.0011, 0.6827, 0.001], ["S", 0.0002, 0.6785, 0.126], ["Mo", 0.168, 0.1784, 0.0628], ["S", 0.8353, 0.8462, 0.0015], ["S", 0.8347, 0.848, 0.1271], ["Mo", 0.3366, 0.5132, 0.0634], ["S", 0.0019, 0.1792, 0.0004], ["S", 0.999, 0.1777, 0.1248], ["Mo", 0.5007, 0.8454, 0.0646], ["S", 0.171, 0.5148, 0.0007], ["S", 0.1666, 0.516, 0.1245], ["Mo", 0.5025, 0.3442, 0.0622], ["S", 0.1676, 0.0113, 0.0012], ["S", 0.1687, 0.0146, 0.1264], ["Mo", 0.6693, 0.6794, 0.0642], ["S", 0.3355, 0.3465, 1.0], ["S", 0.3381, 0.3449, 0.1242], ["Mo", 0.833, 0.0119, 0.0632], ["S", 0.5041, 0.6799, 0.0016], ["S", 0.5013, 0.6785, 0.1272], ["Mo", 0.6657, 0.1771, 0.0635], ["S", 0.3358, 0.8472, 0.001], ["S", 0.3338, 0.8464, 0.127], ["Mo", 0.8349, 0.5122, 0.0625], ["S", 0.501, 0.1773, 0.0], ["S", 0.5018, 0.1797, 0.1258], ["Mo", 0.0013, 0.8473, 0.0645], ["S", 0.6685, 0.5135, 0.0005], ["S", 0.6685, 0.5092, 0.125], ["Mo", 0.0013, 0.3451, 0.0626], ["S", 0.6633, 0.0097, 0.0019], ["S", 0.6682, 0.0138, 0.1266], ["Tb", 0.1866, 0.2505, 0.581], ["Tb", 0.6705, 0.2085, 0.4377], ["N", 0.7051, 0.0167, 0.6798], ["Si", 0.6389, 0.8565, 0.6438], ["Tb", 0.8875, 0.9268, 0.8445], ["N", 0.2631, 0.0729, 0.4523], ["Tb", 0.7394, 0.1462, 0.2867], ["Tb", 0.1639, 0.8391, 0.6115], ["N", 0.3299, 0.3709, 0.7256], ["Tb", 0.5677, 0.4208, 0.571], ["O", 0.9522, 0.7615, 0.482], ["Tb", 0.9695, 0.5788, 0.4975], ["Tb", 0.7359, 0.313, 0.6712], ["Si", 0.016, 0.2902, 0.4968], ["O", 0.77, 0.7076, 0.8826], ["Tb", 0.7971, 0.0959, 0.7594], ["O", 0.1103, 0.6284, 0.5814], ["O", 0.181, 0.6441, 0.4642], ["N", 0.6663, 0.837, 0.8053], ["N", 0.5962, 0.2195, 0.5357], ["O", 0.4658, 0.6759, 0.4834], ["O", 0.6207, 0.9187, 0.2588], ["O", 0.7002, 0.5193, 0.656], ["Tb", 0.3516, 0.183, 0.6967], ["Si", 0.6093, 0.6696, 0.4884], ["N", 0.9068, 0.3089, 0.7166], ["N", 0.1448, 0.8777, 0.3739], ["O", 0.4055, 0.9292, 0.7934], ["O", 0.3778, 0.2238, 0.7998], ["N", 0.1132, 0.6919, 0.2851], ["O", 0.7022, 0.5425, 0.3473], ["Tb", 0.7449, 0.6637, 0.7415], ["N", 0.8548, 0.3747, 0.2643], ["O", 0.9454, 0.7943, 0.7805], ["O", 0.1122, 0.3993, 0.5449], ["Tb", 0.1887, 0.8998, 0.7918], ["N", 0.4642, 0.8001, 0.6303], ["O", 0.6434, 0.6385, 0.5475], ["Tb", 0.2194, 0.5387, 0.392], ["Tb", 0.557, 0.6408, 0.8598], ["O", 0.3857, 0.7798, 0.3698], ["N", 0.5325, 0.2958, 0.402], ["O", 0.5208, 0.069, 0.3079], ["N", 0.3098, 0.4289, 0.8369], ["Tb", 0.4654, 0.9552, 0.7088], ["Tb", 0.2991, 0.6416, 0.5471], ["O", 0.6896, 0.7803, 0.3463], ["Si", 0.8512, 0.5877, 0.6223], ["Tb", 0.6025, 0.8754, 0.4046], ["Tb", 0.7852, 0.8678, 0.2704], ["O", 0.1886, 0.5381, 0.7101], ["O", 0.2868, 0.479, 0.6132], ["O", 0.9364, 0.7941, 0.3039], ["O", 0.8017, 0.5008, 0.7812], ["O", 0.6402, 0.7315, 0.6805], ["O", 0.0049, 0.5219, 0.9059], ["Tb", 0.0532, 0.434, 0.6318], ["O", 0.3683, 0.6255, 0.2629], ["O", 0.0845, 0.8996, 0.8719], ["O", 0.2013, 0.1617, 0.3616], ["O", 0.6962, 0.1643, 0.8214], ["O", 0.9958, 0.1401, 0.5212], ["N", 0.5368, 0.9875, 0.4588], ["O", 0.008, 0.1836, 0.6417], ["N", 0.8679, 0.3088, 0.4937], ["O", 0.3882, 0.249, 0.616], ["Tb", 0.8603, 0.7614, 0.4011], ["Tb", 0.395, 0.5838, 0.6814], ["O", 0.3999, 0.3313, 0.2821], ["N", 0.2134, 0.995, 0.272], ["N", 0.3298, 0.8947, 0.5447], ["Tb", 0.6092, 0.2948, 0.799], ["O", 0.9317, 0.0891, 0.2886], ["Tb", 0.0861, 0.4783, 0.2578], ["Tb", 0.3512, 0.1091, 0.5335], ["Tb", 0.3352, 0.3224, 0.4362], ["N", 0.8081, 0.0607, 0.8917], ["Tb", 0.5626, 0.9829, 0.5471], ["Si", 0.6607, 0.4603, 0.4057], ["N", 0.8087, 0.4688, 0.5713], ["N", 0.8107, 0.2298, 0.6024], ["O", 0.9845, 0.9887, 0.4116], ["O", 0.1549, 0.3425, 0.2151], ["Tb", 0.9081, 0.6297, 0.8619], ["Tb", 0.1995, 0.5771, 0.866], ["Tb", 0.5046, 0.5483, 0.3103], ["O", 0.4227, 0.7259, 0.8844], ["Tb", 0.8651, 0.292, 0.8822], ["Tb", 0.9169, 0.9035, 0.5379], ["Tb", 0.9852, 0.1787, 0.3773], ["Tb", 0.3974, 0.8446, 0.2865], ["Tb", 0.3013, 0.8727, 0.4438], ["O", 0.6154, 0.5536, 0.4463], ["Tb", 0.4098, 0.1711, 0.3285], ["Si", 0.1465, 0.0191, 0.4028], ["O", 0.9878, 0.0998, 0.7815], ["O", 0.7613, 0.1158, 0.3768], ["Tb", 0.8436, 0.5622, 0.2772], ["Tb", 0.5654, 0.936, 0.854], ["Tb", 0.1119, 0.3155, 0.7547], ["O", 0.3889, 0.5021, 0.3821], ["O", 0.7142, 0.3894, 0.8826], ["O", 0.2514, 0.9402, 0.6974], ["N", 0.546, 0.1855, 0.7161], ["O", 0.1232, 0.6884, 0.8146], ["O", 0.3717, 0.333, 0.5209], ["N", 0.1161, 0.333, 0.4401], ["O", 0.0314, 0.3938, 0.8197], ["Si", 0.1065, 0.837, 0.3068], ["Tb", 0.0021, 0.5291, 0.7508], ["Si", 0.836, 0.1006, 0.6284], ["O", 0.7334, 0.8207, 0.4642], ["O", 0.9467, 0.5638, 0.6681], ["O", 0.1394, 0.0164, 0.5756], ["Si", 0.3887, 0.3774, 0.7887], ["O", 0.9271, 0.7505, 0.6055], ["Tb", 0.1666, 0.2024, 0.2725], ["N", 0.7598, 0.9424, 0.5916], ["O", 0.1141, 0.3724, 0.3257], ["O", 0.8112, 0.4892, 0.4284], ["O", 0.6851, 0.632, 0.242], ["Si", 0.7712, 0.3019, 0.5499], ["O", 0.5583, 0.4989, 0.792], ["H", 0.2127, 0.3675, 0.1834], ["H", 0.394, 0.6286, 0.2255], ["H", 0.6521, 0.6015, 0.2057], ["H", 0.2267, 0.9797, 0.2324], ["H", 0.2632, 0.3523, 0.8657], ["H", 0.1304, 0.936, 0.9061], ["H", 0.8265, 0.0352, 0.9291], ["H", 0.6716, 0.3858, 0.917]]}, "structure_after_r2scan": {"lattice_angstrom": [[11.0, 0.0, 0.0], [-5.5, 9.526, 0.0], [0.0, 0.0, 24.83]], "sites_fractional": [["Mo", 0.1696, 0.6882, 0.0629], ["S", 0.8356, 0.3491, 0.0009], ["S", 0.8379, 0.3533, 0.1265], ["Mo", 0.3374, 0.0196, 0.064], ["S", 0.0033, 0.6885, 0.0002], ["S", 0.0023, 0.6852, 0.1268], ["Mo", 0.17, 0.1876, 0.0633], ["S", 0.8368, 0.8535, 0.0015], ["S", 0.8372, 0.8549, 0.1277], ["Mo", 0.3385, 0.52, 0.0642], ["S", 0.0032, 0.1867, 0.0004], ["S", 0.0016, 0.1854, 0.1259], ["Mo", 0.5027, 0.8522, 0.065], ["S", 0.1733, 0.5213, 0.0009], ["S", 0.1692, 0.5232, 0.1256], ["Mo", 0.5041, 0.3514, 0.0626], ["S", 0.1701, 0.0194, 0.0014], ["S", 0.1703, 0.0214, 0.1261], ["Mo", 0.6715, 0.6867, 0.0645], ["S", 0.3374, 0.3541, 0.0], ["S", 0.34, 0.3516, 0.125], ["Mo", 0.8354, 0.0199, 0.0637], ["S", 0.5061, 0.6867, 0.0018], ["S", 0.5044, 0.6857, 0.1276], ["Mo", 0.6695, 0.1852, 0.0643], ["S", 0.3381, 0.854, 0.0008], ["S", 0.3354, 0.8526, 0.1274], ["Mo", 0.8385, 0.519, 0.0626], ["S", 0.5035, 0.1842, 0.0003], ["S", 0.5034, 0.1865, 0.127], ["Mo", 0.0027, 0.853, 0.0643], ["S", 0.6705, 0.5206, 0.0005], ["S", 0.6708, 0.5159, 0.1251], ["Mo", 0.0037, 0.353, 0.0634], ["S", 0.666, 0.0174, 0.0018], ["S", 0.6702, 0.0202, 0.1277], ["Tb", 0.1853, 0.2486, 0.5818], ["Tb", 0.668, 0.205, 0.4383], ["N", 0.7032, 0.0116, 0.6803], ["Si", 0.6386, 0.8527, 0.6437], ["Tb", 0.8873, 0.9252, 0.8442], ["N", 0.2493, 0.0679, 0.454], ["Tb", 0.7354, 0.1415, 0.2846], ["Tb", 0.1592, 0.8314, 0.6137], ["N", 0.3296, 0.3663, 0.7265], ["Tb", 0.5661, 0.4144, 0.5715], ["O", 0.9578, 0.7594, 0.4795], ["Tb", 0.9706, 0.5747, 0.4982], ["Tb", 0.7322, 0.3103, 0.6703], ["Si", 0.0155, 0.2875, 0.4969], ["O", 0.7708, 0.7074, 0.8867], ["Tb", 0.7956, 0.1027, 0.7592], ["O", 0.1105, 0.6248, 0.5798], ["O", 0.1811, 0.6434, 0.4643], ["N", 0.6622, 0.8279, 0.8086], ["N", 0.5952, 0.2166, 0.5355], ["O", 0.4598, 0.6667, 0.4773], ["O", 0.6229, 0.911, 0.2578], ["O", 0.7034, 0.5189, 0.6578], ["Tb", 0.3447, 0.1749, 0.6969], ["Si", 0.6024, 0.6606, 0.4864], ["N", 0.9042, 0.3127, 0.7171], ["N", 0.1882, 0.9098, 0.3644], ["O", 0.407, 0.9249, 0.7951], ["O", 0.3734, 0.2176, 0.8022], ["N", 0.1194, 0.6995, 0.2792], ["O", 0.697, 0.5322, 0.3446], ["Tb", 0.7421, 0.6587, 0.7421], ["N", 0.8551, 0.3733, 0.2581], ["O", 0.9439, 0.7914, 0.7829], ["O", 0.1115, 0.3964, 0.5448], ["Tb", 0.1924, 0.9032, 0.7936], ["N", 0.4635, 0.7948, 0.6293], ["O", 0.6298, 0.6286, 0.5462], ["Tb", 0.2224, 0.5367, 0.3933], ["Tb", 0.5568, 0.6361, 0.8617], ["O", 0.3859, 0.7758, 0.3695], ["N", 0.5272, 0.2858, 0.3996], ["O", 0.5108, 0.0635, 0.2963], ["N", 0.3047, 0.425, 0.8366], ["Tb", 0.4633, 0.9482, 0.7092], ["Tb", 0.3024, 0.6401, 0.5472], ["O", 0.6862, 0.7733, 0.3465], ["Si", 0.8516, 0.5861, 0.6226], ["Tb", 0.5992, 0.8692, 0.4058], ["Tb", 0.7922, 0.8686, 0.2732], ["O", 0.1883, 0.5355, 0.7111], ["O", 0.2829, 0.4758, 0.6139], ["O", 0.9385, 0.7855, 0.3118], ["O", 0.8002, 0.4999, 0.7829], ["O", 0.6398, 0.7294, 0.6814], ["O", 0.0075, 0.5226, 0.9101], ["Tb", 0.0514, 0.432, 0.6316], ["O", 0.3765, 0.6226, 0.2571], ["O", 0.0831, 0.8987, 0.8741], ["O", 0.198, 0.1664, 0.361], ["O", 0.6947, 0.1634, 0.8245], ["O", 0.9959, 0.137, 0.5206], ["N", 0.5325, 0.9822, 0.4604], ["O", 0.0061, 0.1814, 0.6431], ["N", 0.8669, 0.3044, 0.4939], ["O", 0.3879, 0.2476, 0.6172], ["Tb", 0.8476, 0.747, 0.4022], ["Tb", 0.3948, 0.5796, 0.6819], ["O", 0.398, 0.3277, 0.2791], ["N", 0.1828, 0.9974, 0.2636], ["N", 0.3297, 0.8914, 0.5468], ["Tb", 0.6066, 0.2923, 0.7995], ["O", 0.9271, 0.0944, 0.2876], ["Tb", 0.087, 0.4801, 0.2559], ["Tb", 0.3453, 0.1033, 0.5345], ["Tb", 0.3329, 0.3164, 0.4363], ["N", 0.8086, 0.0599, 0.8951], ["Tb", 0.5643, 0.9845, 0.5492], ["Si", 0.6558, 0.4504, 0.4032], ["N", 0.8102, 0.4626, 0.5738], ["N", 0.8073, 0.2221, 0.6024], ["O", 0.9815, 0.9764, 0.4044], ["O", 0.1656, 0.3506, 0.2098], ["Tb", 0.9077, 0.6291, 0.8624], ["Tb", 0.1999, 0.5784, 0.8668], ["Tb", 0.5052, 0.5447, 0.3086], ["O", 0.424, 0.7231, 0.8894], ["Tb", 0.8651, 0.2916, 0.8831], ["Tb", 0.9201, 0.9025, 0.537], ["Tb", 0.9809, 0.1752, 0.3773], ["Tb", 0.3956, 0.836, 0.2862], ["Tb", 0.2981, 0.8712, 0.4433], ["O", 0.6151, 0.549, 0.4435], ["Tb", 0.3995, 0.1595, 0.3261], ["Si", 0.1481, 0.0198, 0.3995], ["O", 0.9825, 0.0983, 0.7816], ["O", 0.752, 0.1089, 0.3752], ["Tb", 0.8438, 0.5626, 0.2765], ["Tb", 0.5653, 0.9316, 0.8555], ["Tb", 0.1122, 0.3173, 0.7557], ["O", 0.3878, 0.4945, 0.3795], ["O", 0.7157, 0.3904, 0.8843], ["O", 0.2485, 0.9323, 0.7], ["N", 0.5424, 0.1797, 0.7164], ["O", 0.1239, 0.69, 0.8172], ["O", 0.3712, 0.331, 0.5213], ["N", 0.1148, 0.3304, 0.44], ["O", 0.0276, 0.3943, 0.821], ["Si", 0.1107, 0.8439, 0.3027], ["Tb", 0.0032, 0.5343, 0.7507], ["Si", 0.8347, 0.0945, 0.6287], ["O", 0.7307, 0.8132, 0.4645], ["O", 0.9571, 0.5781, 0.6681], ["O", 0.138, 0.0123, 0.579], ["Si", 0.3857, 0.3719, 0.7899], ["O", 0.9234, 0.7451, 0.6015], ["Tb", 0.1634, 0.206, 0.2719], ["N", 0.7604, 0.9373, 0.5921], ["O", 0.1115, 0.3748, 0.325], ["O", 0.808, 0.4846, 0.4265], ["O", 0.6969, 0.6373, 0.2398], ["Si", 0.7707, 0.2974, 0.5503], ["O", 0.556, 0.4928, 0.794], ["H", 0.2622, 0.4175, 0.2026], ["H", 0.4289, 0.654, 0.2236], ["H", 0.6612, 0.6064, 0.204], ["H", 0.2007, 0.9826, 0.2246], ["H", 0.257, 0.3501, 0.8658], ["H", 0.1267, 0.9371, 0.9084], ["H", 0.8267, 0.0186, 0.9291], ["H", 0.6739, 0.393, 0.918]]}, "definitions": "The barrier for holes is the channel's valence edge less the insulator's, and that for electrons is the insulator's conduction edge less the channel's. By our own rule, the glass's valence edge passes over one filled level for every 20 anions, which in oxides usually puts it 0.2 to 0.7 eV under the highest, and with nitrogen can put it further. Its conduction edge passes over up to as many empty levels that are spread over fewer than ten atoms.", "notes_on_the_results": {"why_null": "Most of this design's stacks have no gap, so charge can cross their interfaces and pin the line-up. The mean barriers are left null, as are those of each stack with no gap."}, "run_times": ["r²SCAN and HSE06 on the channel in our DFT code, 2 runs (3 to 12 atoms): 8 to 30 s each on 16 vCPUs (AMD EPYC, Intel Xeon).", "melt, quench and vibrations of the glass with PET-MAD, 6 runs (103 atoms): 1,959 to 2,384 s each on 4 vCPUs (AMD EPYC).", "r²SCAN relaxation of the glass in our DFT code, 6 runs (103 atoms): 159 to 910 s each on 16 vCPUs (AMD EPYC, Intel Xeon).", "levels of the glass in our DFT code, once with HSE06 and twice with dielectric-dependent PBE0, 6 runs (103 atoms): 219 to 368 s each on 16 vCPUs (AMD EPYC).", "melt and quench of the film with PET-MAD, 16 runs (131 atoms): 889 to 2,569 s each on 4 vCPUs (AMD EPYC, Intel Xeon).", "relaxation of the sheet on the film with PET-MAD and D3, 16 runs (167 atoms): 389 to 765 s each on 4 vCPUs (AMD EPYC).", "r²SCAN+rVV10 relaxation of the stack in our DFT code, 16 runs (167 atoms): 89 to 169 s each on 16 vCPUs (AMD EPYC, Intel Xeon)."]}